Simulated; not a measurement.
{"what": "The passage of one Ag atom through monolayer InSe with one Se vacancy in the upper face.", "series": ["Metals through monolayer InSe with one Se vacancy in the upper face (the metal changes)", "Ag through openings in monolayer InSe (the opening changes)", "Ag through sheets with one chalcogen vacancy in the upper face (the sheet changes)"], "method": "Plane-wave PAW DFT in our DFT code, with a smooth cutoff about 450 eV, Gaussian smearing of 0.01 eV, a dipole correction and a search for lower electronic states at each minimum and top. Structures, and every value that names no other method, are from r²SCAN+rVV10 on Γ alone, at its own lattice constant. The values of HSE06+rVV10, rev-vdW-DF2, RPBE are single points at those structures, and not their own minima or saddles. HSE06's rVV10 has our DFT code's own fitted damping. RPBE has no dispersion. Each value under energies includes the change that r²SCAN+rVV10 gave on a Γ-centred 3×3 k-mesh. The periodic cell is neutral, with one guest, and the sheet free-standing, with no substrate, metal film or field. Energies are static, with no zero-point or thermal terms, and with collinear spin and no spin–orbit coupling.", "search": "The learned potential PET-MAD-S 1.6 proposed the structures: it dropped the atom on up to ten spots of each face (or of one, where they're alike) and put it at 16 random places in the sheet, all within 2.9 Å of the defect's middle, and relaxed 4 ways through, of which 1 had its minima relaxed in DFT. The minima and tops given here were then relaxed in r²SCAN+rVV10, with every atom free and the cell fixed, the tops by a climbing elastic band. The atom was also dropped into the widest channel in r²SCAN+rVV10 itself. The path is the lowest over all those hops, which may be joined through copies by symmetry. Hops that looked far lower than the highest weren't climbed. No path was tried on which the atom stays behind in place of one of the sheet's, so a lower route may exist. The landings and the path were chosen on the coarser k-mesh. In choosing the deepest minimum, one more within 0.15 eV of the lowest was also compared on the finer one.", "lab_check": "The barriers are unchecked, as we found no measured one for a metal's passage through a known opening. Against related measurements, mostly on supported sheets or bulk crystals, r²SCAN+rVV10 missed two of our marks. Taking a top under the free atom's energy plus 0.3 eV as passable, it gave 4 of 5 reported outcomes (3 of them inferred with DFT's help), but not the only one that was blocked, Au at bilayer silica. For K on graphene it gave a binding 46% (0.46 eV) stronger, and a height just over 7% lower, than those on graphite, against marks of 25% and 7%. It met our marks on 6 bond lengths in graphene's holes (1.2% off on average; 4 are EXAFS fits of N-doped carbon powders) and on adatoms' sites and magnetism (5 of 6 right, but not Co's site).", "known_errors": "The search can miss a lower path or minimum. A second one, with other random starts and twice the effort, moved 5 of 58 random cases' barriers by over 0.1 eV: one down by 0.4 eV (53%), and four up by 8 to 14%. Another learned potential led DFT to a barrier over 0.1 eV lower in 2 of 27 (by 4 to 5%), and to such a deeper minimum in 1 of 28 (by 7% of its binding). Cells about twice as large moved 10 barriers by 0.05 eV on average (1.5% of their mean, but 45% of the smallest), and their binding energies by up to 7%, though the cases that depend most on the k-mesh weren't among them. In 4 cases VASP, on the same structures, differed by up to 0.02 eV in the barrier (at most 8%) and up to 0.13 eV in the binding energy (29% of that one).", "definitions": "A minimum counts if the guest has pulled none of the sheet's atoms from its place and lies within 3.7 Å of the defect's axis, or else only where no other was found. A landing is the lowest such one that an atom dropped from that side relaxed into, which can lie within the sheet, or at which the proposed paths stopped at over 3.2 Å from the middle on that side, if the way from there has the same top. A barrier is the path's top over that landing, so it leaves out the energy to get away again afterwards. The binding energy is the free atom's and the empty sheet's, less that of the deepest minimum that counts, which needn't lie on the path. A height is over the sheet's middle plane, as that lies about the atom. The solid metal is fcc Ag. An atom is out of its place if it has lost over half of its bonds or, except at a landing, if the guest has taken its site. Such exchanges weren't searched for, and can lie much deeper.", "empty_sheet": {"cell": "In32Se31", "unstrained_lattice_constant_A": 4.007, "faces_are_alike": false, "widest_straight_channel_radius_to_the_nuclei_A": 2.16, "cell_moment_muB": {"r²SCAN+rVV10": 0.0, "HSE06+rVV10": 0.0, "rev-vdW-DF2": 0.0, "RPBE": 0.0}, "highest_filled_and_lowest_empty_level_from_the_upper_vacuum_eV": {"r²SCAN+rVV10": [-5.92, -4.2], "HSE06+rVV10": [-6.11, -4.07]}, "about": "This is the lowest form that was found from starts near the plain cut. One whose atoms have hopped to other sites could be lower.", "largest_move_as_the_opening_relaxed_A": 0.35}, "free_atom_moment_muB": {"r²SCAN+rVV10": 1.0, "HSE06+rVV10": 1.0, "rev-vdW-DF2": 1.0, "RPBE": 1.0}, "energies": {"barrier_from_above_eV": {"r²SCAN+rVV10": 1.33, "HSE06+rVV10": 1.35, "rev-vdW-DF2": 1.24, "RPBE": 1.38}, "barrier_from_below_eV": {"r²SCAN+rVV10": 0.64, "HSE06+rVV10": 0.75, "rev-vdW-DF2": 0.66, "RPBE": 0.94}, "binding_energy_eV": {"r²SCAN+rVV10": 2.1, "HSE06+rVV10": 1.9, "rev-vdW-DF2": 1.71, "RPBE": 0.98}, "top_over_the_free_atom_eV": {"r²SCAN+rVV10": -0.77, "HSE06+rVV10": -0.55, "rev-vdW-DF2": -0.47, "RPBE": 0.4}, "deepest_minimum_over_the_solid_metal_eV": {"r²SCAN+rVV10": 1.06}, "top_over_the_solid_metal_eV": {"r²SCAN+rVV10": 2.39}, "deepest_minimum_over_an_adatom_on_the_perfect_sheet_eV": {"r²SCAN+rVV10": -1.23, "HSE06+rVV10": -1.14, "rev-vdW-DF2": -0.86, "RPBE": -0.73}, "top_over_an_adatom_on_the_perfect_sheet_eV": {"r²SCAN+rVV10": 0.09, "HSE06+rVV10": 0.21, "rev-vdW-DF2": 0.39, "RPBE": 0.65}}, "agreement": {"barrier_from_above": "The 4 functionals span 0.14 eV (11% of r²SCAN+rVV10's value), and agree on the sign.", "binding_energy": "The 4 functionals span 1.12 eV (53% of r²SCAN+rVV10's value), and agree on the sign.", "top_over_the_free_atom": "The 4 functionals span 1.17 eV (152% of r²SCAN+rVV10's value), and differ in sign."}, "rates": {"about": "log₁₀ of the passages a second of an atom at the upper landing, by Arrhenius's law with an assumed, and not calculated, attempt frequency of 10¹³ per second. It leaves out getting away on the far side, and the atom's leaving by easier ways.", "at_100_C": {"r²SCAN+rVV10": -5.0, "HSE06+rVV10": -5.2, "rev-vdW-DF2": -3.7, "RPBE": -5.6, "spread_in_decades": 1.9}, "at_400_C": {"r²SCAN+rVV10": 3.0, "HSE06+rVV10": 2.9, "rev-vdW-DF2": 3.7, "RPBE": 2.7, "spread_in_decades": 1.0}}, "landing_from_above": {"height_A": 2.84, "nearest_neighbours_A": {"In": [2.69, 2.72, 2.72]}, "guest_hirshfeld_moment_muB": 0.18, "guest_bader_charge_e": -0.2, "largest_move_of_a_sheet_atom_A": 0.45, "cell_moment_muB": {"r²SCAN+rVV10": 1.0, "HSE06+rVV10": 1.0, "rev-vdW-DF2": 1.0, "RPBE": 1.0}, "highest_filled_and_lowest_empty_level_from_the_upper_vacuum_eV": {"r²SCAN+rVV10": [-4.72, -4.27], "HSE06+rVV10": [-4.88, -4.16]}}, "landing_from_below": {"height_A": -4.1, "nearest_neighbours_A": {"Se": [2.66, 2.69, 2.71]}, "guest_hirshfeld_moment_muB": 0.0, "guest_bader_charge_e": 0.44, "largest_move_of_a_sheet_atom_A": 0.36, "cell_moment_muB": {"r²SCAN+rVV10": 1.0, "HSE06+rVV10": 1.0, "rev-vdW-DF2": 1.0, "RPBE": 1.0}, "highest_filled_and_lowest_empty_level_from_the_upper_vacuum_eV": {"r²SCAN+rVV10": [-4.96, -4.5], "HSE06+rVV10": [-5.06, -4.41]}}, "top_of_the_path": {"height_A": -1.78, "nearest_neighbours_A": {"Se": [2.6, 2.61, 2.61], "In": [2.67, 2.69, 2.71]}, "guest_hirshfeld_moment_muB": 0.02, "guest_bader_charge_e": 0.15, "largest_move_of_a_sheet_atom_A": 0.48, "cell_moment_muB": {"r²SCAN+rVV10": 1.0, "HSE06+rVV10": 1.0, "rev-vdW-DF2": 1.0, "RPBE": 1.0}, "highest_filled_and_lowest_empty_level_from_the_upper_vacuum_eV": {"r²SCAN+rVV10": [-5.01, -4.57], "HSE06+rVV10": [-5.12, -4.48]}, "energy_of_bending_the_sheet_alone_eV": 1.48}, "path": {"about": "From above to below, in r²SCAN+rVV10, without the finer mesh. Energies count from the landing from above, and the images' include the smearing's entropy.", "steps": [{"minimum_eV": 0.0, "height_A": 2.84, "nearest_neighbours_A": {"In": [2.69, 2.72, 2.72]}}, {"hop": "climbed", "top_eV": 0.81, "images_height_A": [2.84, 2.87, 3.2, 2.97, 2.41, 1.45, 0.79, 0.54, 0.18], "images_eV": [0.0, 0.01, 0.33, 0.43, 0.47, 0.81, 0.54, 0.33, 0.24], "images_cell_moment_muB": [1.0, 1.0, 1.0, 1.0, 1.0, 1.0, 1.0, 1.0, 1.0]}, {"minimum_eV": 0.24, "height_A": 0.18, "nearest_neighbours_A": {"Se": [2.57, 2.75], "In": [2.68, 2.77]}}, {"hop": "climbed", "top_eV": 1.38, "images_height_A": [0.18, 0.34, 0.06, 0.04, -0.79, -1.78, -2.49, -3.38, -4.1], "images_eV": [0.24, 0.49, 0.7, 0.71, 1.09, 1.38, 1.27, 0.98, 0.74], "images_cell_moment_muB": [1.0, 1.0, 1.0, 1.0, 1.0, 1.0, 1.0, 1.0, 1.0]}, {"minimum_eV": 0.74, "height_A": -4.1, "nearest_neighbours_A": {"Se": [2.66, 2.69, 2.71]}}], "crosses_this_far_from_the_axis_A": 2.4}, "structures": {"about": "Cartesian positions in Å, from r²SCAN+rVV10, of the guest and of 24 of the sheet's atoms about its way.", "cell": [[16.03, 0.0, 0.0], [-8.015, 13.882, 0.0], [0.0, 0.0, 19.0]], "empty": ["In -1.70 0.98 1.35", "In -1.94 1.12 -1.46", "Se 0.00 0.00 -2.88", "In -3.98 4.58 1.42", "Se -1.94 3.34 2.62", "Se -2.00 3.47 -2.66", "In 0.00 -1.97 1.35", "In 0.00 -2.24 -1.46", "Se 1.92 -3.35 2.62", "Se 2.01 -3.47 -2.66", "In 1.70 0.98 1.35", "In 1.94 1.12 -1.46", "Se 3.86 0.01 2.62", "Se 4.01 0.00 -2.66", "In 0.00 4.62 1.38", "In 0.00 4.64 -1.40", "Se 1.94 3.34 2.62", "Se 2.00 3.47 -2.66", "Se -3.86 0.01 2.62", "Se -4.01 0.00 -2.66", "In -4.00 -2.31 1.38", "In -4.02 -2.32 -1.40", "Se -1.92 -3.35 2.62", "Se -2.01 -3.47 -2.66"], "landing_from_above": ["Ag -0.08 0.06 2.82", "In -2.09 1.19 1.44", "In -2.08 1.20 -1.37", "Se -0.07 0.05 -2.68", "In -4.05 4.65 1.38", "Se -2.07 3.53 2.70", "Se -2.03 3.50 -2.70", "In 0.22 -2.19 1.33", "In 0.01 -2.28 -1.45", "Se 2.07 -3.49 2.71", "Se 2.03 -3.46 -2.69", "In 2.03 0.90 1.33", "In 2.00 1.13 -1.45", "Se 4.07 -0.05 2.72", "Se 4.02 -0.03 -2.70", "In -0.02 4.56 1.39", "In -0.03 4.61 -1.40", "Se 1.94 3.28 2.61", "Se 2.00 3.47 -2.67", "Se -4.11 0.02 2.70", "Se -4.05 0.01 -2.70", "In -3.97 -2.26 1.39", "In -4.01 -2.28 -1.39", "Se -1.87 -3.32 2.61", "Se -2.01 -3.46 -2.66"], "landing_from_below": ["Ag 0.02 2.31 -4.02", "In -1.64 1.20 1.50", "In -2.05 1.11 -1.31", "Se -0.06 -0.01 -2.73", "In -4.00 4.62 1.39", "Se -2.03 3.54 2.75", "Se -1.97 3.48 -2.61", "In 0.22 -2.04 1.39", "In 0.00 -2.43 -1.44", "Se 2.04 -3.52 2.67", "Se 2.05 -3.50 -2.76", "In 1.43 0.82 1.53", "In 1.93 1.04 -1.23", "Se 3.82 0.00 2.64", "Se 3.94 0.00 -2.63", "In 0.00 4.67 1.53", "In -0.03 4.69 -1.25", "Se 1.94 3.32 2.65", "Se 1.95 3.42 -2.51", "Se -3.83 0.05 2.61", "Se -4.02 0.01 -2.72", "In -3.90 -2.25 1.33", "In -3.99 -2.31 -1.46", "Se -1.85 -3.35 2.55", "Se -2.03 -3.50 -2.78"], "top_of_the_path": ["Ag -0.05 2.25 -1.80", "In -1.68 1.19 1.33", "In -2.40 0.99 -1.45", "Se -0.10 -0.15 -2.81", "In -4.03 4.65 1.43", "Se -1.99 3.51 2.63", "Se -2.09 3.60 -2.72", "In 0.22 -2.08 1.42", "In -0.01 -2.35 -1.36", "Se 2.06 -3.48 2.72", "Se 2.02 -3.48 -2.67", "In 1.47 0.74 1.47", "In 2.17 0.85 -1.30", "Se 3.88 -0.01 2.67", "Se 4.08 -0.08 -2.75", "In 0.01 4.70 1.42", "In 0.01 4.93 -1.37", "Se 1.89 3.26 2.53", "Se 2.08 3.52 -2.61", "Se -3.82 0.07 2.59", "Se -4.22 -0.09 -2.93", "In -3.90 -2.23 1.33", "In -4.02 -2.32 -1.47", "Se -1.87 -3.32 2.60", "Se -2.00 -3.51 -2.69"]}, "run_times": ["relaxation with r²SCAN+rVV10 in our DFT code (4 atoms): 9 s on 8 vCPUs (AMD EPYC).", "starting structures, relaxed by the learned potential PET-MAD-S 1.6 (63 atoms): 28 s on 4 vCPUs (AMD EPYC).", "r²SCAN+rVV10 relaxations in our DFT code, with searches for lower electronic states, 24 runs (63 to 64 atoms): 47 to 383 s each on 16 vCPUs (AMD EPYC).", "a search for resting places and paths, by the learned potential PET-MAD-S 1.6 (64 atoms): 530 s on 8 vCPUs (AMD EPYC).", "r²SCAN+rVV10 climbing elastic band in our DFT code, with a search for lower electronic states at its top, 2 runs (64 atoms): 1,783 to 2,310 s each on 16 vCPUs (AMD EPYC).", "single points in our DFT code, with searches for lower electronic states, by r²SCAN+rVV10, rev-vdW-DF2, RPBE, 6 runs (1 to 64 atoms): 30 to 1,275 s each on 16 vCPUs (AMD EPYC, AMD EPYC 9755, Intel Xeon).", "HSE06+rVV10 single point in our DFT code, started from r²SCAN+rVV10's, with searches for lower electronic states, 4 runs (63 to 64 atoms): 25 to 55 s each on one H200.", "single points in our DFT code, with searches for lower electronic states, by r²SCAN+rVV10 (63 atoms): 58 s on 16 vCPUs (AMD EPYC).", "HSE06+rVV10 single point in our DFT code, started from r²SCAN+rVV10's, with searches for lower electronic states (1 atoms): 14 s on one H100.", "r²SCAN+rVV10 relaxation of the solid metal in our DFT code (1 atoms): 7 s on 8 vCPUs (AMD EPYC)."]}